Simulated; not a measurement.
{"formula": "CaP4O11", "space_group": "Cmce", "property": "point defect", "of": {"defect": "Gd on Ca's site"}, "method": {"name": "HSE06 supercell at one k-point, with the atoms held where r²SCAN left them after a search in PBEsol, and corrected for its size, with the 4f electrons of Gd held in the core, as many as Gd³⁺ has", "program": "VASP 6.6.1, with our DFT code for the band gap and the permittivities, and pydefect 0.10.1 for the correction", "known_error": "This sort of defect wasn't checked systematically, but donors' levels deeper than 0.1 eV were 0.3 eV from measured ones on average, and anion vacancies' 0.5 eV; any level at which the 4f shell of Gd gains or loses an electron is missing, and so is any charge that needs one."}, "notes": ["Charges from +1 to −1 were calculated, in a supercell of 128 atoms whose images lie 12.2 Å apart. There, at one mean-value k-point, away from Γ, VASP relaxed eleven defect structures with PBEsol, and then, with r²SCAN, the best at each charge that the defect held. A relaxation stops, often at its first step in the second functional, once it is predicted to gain under 4 meV more in the first or 8 meV in the second, and that gain is counted. One that runs out of steps may have up to 50 meV left. The size correction (after Kumagai and Oba) uses a static permittivity of 3.9 to 5.7 by axis.", "This Gd has its usual valence at a charge of +1, so at −1 the last electrons may be trapped on the host's atoms beside it. Only the nearest neighbours are listed, so longer bonds may be left out.", "The remaining notes are on the crystal's structure and ground state.", "The gap in r²SCAN is typically 20 to 30% too narrow, by our tests."], "caution": "Some of these results are doubtful; see the notes after them.", "structure": {"cell": {"a": 12.715, "b": 12.182, "c": 12.708}, "sites": [["Ca", "8f", 0, 0.2335, 0.0281], ["P", "8d", 0.1792, 0, 0], ["P", "8f", 0, 0.094, 0.2876], ["P", "16g", 0.1736, 0.0619, 0.6622], ["O", "8e", 0.25, 0.3905, 0.25], ["O", "8f", 0, 0.1339, 0.3969], ["O", "8f", 0, 0.1667, 0.1958], ["O", "16g", 0.0979, 0.0096, 0.2697], ["O", "16g", 0.1251, 0.1047, 0.9788], ["O", "16g", 0.1266, 0.1502, 0.601], ["O", "16g", 0.2386, 0.0238, 0.403]], "relaxed_in": "r²SCAN", "starting_structure": "a calculated one from the Materials Project"}, "values": {"host_band_gap_eV": 7.4, "stable_charges": null, "transition_levels": [{"charges": "+1/-1", "above_valence_band_eV": null, "below_conduction_band_eV": null}]}, "ground_state": {"method": "r²SCAN", "program": "our DFT code", "energy_above_hull_meV_per_atom": 0, "magnetic_order": "none"}, "notes_on_the_results": {"notes": ["VASP then ran HSE06 on three of the defect's structures and on the perfect cell, with the atoms held. Those are the states that were stable in r²SCAN or might become so, and the hybrid hasn't tested any other charge. The valence-band top is the perfect cell's highest level, moved by r²SCAN's step from its k-point to the true top, and the gap of 7.4 eV is HSE06's by our DFT code.", "The study in r²SCAN has these doubts. At a charge of −1, but for the move of the conduction-band bottom to HSE06's, electrons are bound hardly more deeply than in the perfect crystal, if at all, and may lie on the host. So that charge isn't counted. Whether a charge more negative than +1 is stable isn't known, since that turns on an energy that this method can't give. The hybrid ran only on its structures, so a level beside a charge of −1 isn't settled here either.", "As the Fermi level rises through the gap, the defect's charge seems to go from +1 to −1. (+1/−1) isn't settled, and came out 5.15 eV above the valence-band top and 2.25 eV below the conduction-band bottom. It takes more than one electron at once (negative U), and there the charge 0 lies 1.08 eV higher.", "Counting from the valence-band top, the study from r²SCAN's energies, in the same gap, has (+1/−1) at 5.01 eV. Not all of that study's levels are settled.", "At a charge of +1, it has 6 O at 2.21 to 2.30 Å, where Ca had 6 O at 2.28 to 2.34 Å. At a charge of −1, it has 6 O at 2.20 to 2.35 Å, where Ca had 6 O at 2.28 to 2.34 Å, and 2 O atoms have moved 1.5 to 1.7 Å off their sites.", "The 4f electrons of Gd are held in the core, so any band edge, level or trapping that they would bring is left out. At a charge of −1 the extra electrons spread widely from each of the search's usual starting structures that settled in PBEsol, whose conduction band lies too low. So four distorted starting structures were relaxed again at a k-point where that band lies 0.54 eV higher. The lowest structure that kept those electrons localised was relaxed in r²SCAN at the usual k-point, and kept them there too.", "HSE06 often makes so wide a gap too narrow, by a few tenths of an eV or, in the widest, by over 2 eV, so levels may lie further from one edge or both than is given, and one just inside the true gap may be missed."]}, "run_times": {"this_property": ["Our DFT code, r²SCAN single point (64 atoms, 16 k-points): 17 s on 16 vCPUs (Intel Xeon).", "Our DFT code, HSE06 single point with band energies (64 atoms, 8 k-points, bands at 1 k-point): 4.5 min on 32 vCPUs (Intel Xeon).", "Our DFT code, r²SCAN single point with band energies (64 atoms, 32 k-points, bands at 4 k-points): 11 s on 16 vCPUs (AMD EPYC).", "Our DFT code, r²SCAN DFPT Γ-point phonons, permittivity and Born charges with their ground state (64 atoms, 16 k-points, further k-points of its own for the field's response): 9.6 min on 16 vCPUs (Intel Xeon).", "pydefect, finite-size charge corrections, 13 runs: 2 to 3 s each on 4 vCPUs (AMD EPYC), summing to 32 s.", "Its runs, timed or not, include those on the perfect crystal, and the semilocal search for the defect's structures."]}}